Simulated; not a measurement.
{"property": "adsorption energy", "adsorbate": "H2O", "adsorbate_name": "water", "adsorbate_formula": "H2O", "surface": "bare anatase TiO₂(101)", "series": ["Adsorption of the hydrides of C, N, O and F on bare anatase TiO₂(101), changing the element", "Adsorption of the hydrides of group 16 on bare anatase TiO₂(101), changing the element", "Adsorption of water and the alcohols, ROH, on bare anatase TiO₂(101), changing the group R", "Adsorption of OHx on bare anatase TiO₂(101), changing the number of H", "Adsorption of oxidants on bare anatase TiO₂(101), changing the oxidant", "Adsorption of H2O on bare oxides, changing the oxide", "Adsorption of H2O on bare TiO₂ and SrTiO₃, changing the form and face"], "definition": "The energy of the slab with one adsorbate, less those of the relaxed clean slab and the free adsorbate, so that a negative one means binding. It has no zero-point, thermal or spin–orbit term.", "method": "Plane-wave PAW DFT, with a dipole correction and Gaussian smearing of 0.01 eV, extrapolated to none. r²SCAN+rVV10 relaxed the slabs at a cutoff of 570 eV with the Γ point. rev-vdW-DF2, RPBE-D3, HSE06-D3 and ωB97M-V are self-consistent single points on those structures, at 510 eV (570 for ωB97M-V). D3 is the dftd3 library's, with zero damping for RPBE and Becke–Johnson damping for HSE06. The free adsorbate is in a box, at Γ. The DFT code's cutoffs are the middle of a smooth edge, and its single points have its search for lower electronic states. The slab's runs have no spin, and that with the adsorbate was tested for a magnetic state.", "slab": "The slab was cut from the bulk crystal, with 4 corrugated layers, of which the lowest is held. Its back is bare and relaxed. Its cell has 96 O and 48 Ti, and one adsorbate on one side, which is 0.86 per nm².", "search": "The learned potential PET-MAD with D3 and another learned potential proposed poses from 208 starts and 40 further moves. DFT took a few steps in 9 trials, and went on to relax 4. The search was for the whole molecule, and didn't look for its reactions, whose products may lie much lower. Starts were put in contact, so a barrier may lie between the gas and a structure here.", "known_errors": "Against 25 measured energies of small molecules on bare MgO, TiO₂ and ZnO, r²SCAN+rVV10 passed our check. It missed them by 0.12 eV on average (20% of their mean), always binding too strongly, and changes between like cases by 0.08 eV (23%). The other methods' errors in the energies were 9% in rev-vdW-DF2, 17% in RPBE-D3, 24% in HSE06-D3 and 19% in ωB97M-V. In 76 adsorptions of molecules on silicon and, less often, its oxide and nitride, mostly weak ones, the mean differences from our values corrected to CCSD(T) were 8% (0.05 eV) for r²SCAN+rVV10, 10% for rev-vdW-DF2, 12% for ωB97M-V, 15% for RPBE-D3 and 17% for HSE06-D3. In 70 random cases, two searches that were at least as thorough as this one differed by over 0.05 eV in five (by up to 1.2 eV, or about 50%), and in a sixth only one of them found a minimum with the molecule whole. So a lower structure is missed in a few per cent or more. In 25 cases, 1.3 to 2 times the area moved the energy by 0.02 eV on average (1%), and 0.19 at most. In 27 cases on nine crystalline faces, a slab half as thick again moved it by 0.01 eV on average (1%) and 0.08 at most, but on rutile TiO₂(110) the thickness moved it by up to 0.3 eV (12%).", "adsorption_energy_eV": {"r²SCAN+rVV10": -1.04, "rev-vdW-DF2": -0.9, "RPBE-D3": -0.85, "HSE06-D3": -0.92, "ωB97M-V": -0.99}, "agreement": "The 5 functionals agree on the sign. They span 0.19 eV, or 18% of r²SCAN+rVV10's value.", "log10_of_the_desorption_rate_per_s": {"about": "Only an estimate, which takes the binding energy for the barrier. Its prefactor of 1e15 per second is assumed, and could be off by two or three powers of ten. Each 0.1 eV of error in the energy is about another, and r²SCAN+rVV10 mostly binds too strongly, so the true rate is probably higher, and may lie outside the range. A reaction may come first.", "150 °C": {"r²SCAN+rVV10": 3, "range_over_the_functionals": [3, 5]}, "300 °C": {"r²SCAN+rVV10": 6, "range_over_the_functionals": [6, 8]}}, "in_r²SCAN+rVV10": {"geometry": {"about": "A bond here is a distance within 0.4 Å of the sum of two covalent radii, or 0.3 Å with H.", "binding": "Its O is bonded to 1 Ti of the surface. It donates 2 hydrogen bonds.", "bonds_to_the_surface": {"adsorbate O (which had bonds to 2 H) to surface Ti (which had bonds to 5 O)": {"ang": [2.25], "bond_index_ICOBI": [0.26]}}, "hydrogen_bonds_ang": [{"adsorbate O–H···O": 2.28}, {"adsorbate O–H···O": 2.29}], "height_of_its_lowest_O_over_the_outermost_O_ang": 1.18, "its_most_changed_bonds_free_and_adsorbed_ang": {"O–H": [[0.96, 0.97], [0.96, 0.97]]}, "angles_free_and_adsorbed_deg": {"at its bonded O": [[104.4], [103.7]]}, "largest_move_in_the_slab_but_for_H_ang": {"Ti": 0.17}, "shortest_distance_to_its_periodic_images_ang": 9.67}, "parts_of_the_energy_eV": {"straining_the_slab": 0.23, "straining_the_adsorbate": 0.01, "joining_the_two_in_those_shapes": -1.28}, "rVV10's_term_within_the_whole_eV": -0.13, "bader_charges_e": {"net_on_the_adsorbate's_atoms": 0.05, "at_its_closest_bonds_before_and_after": {"adsorbate O (which had bonds to 2 H)": [-1.14, -1.19], "surface Ti (which had bonds to 5 O)": [2.29, 2.34]}}, "dipole_of_the_free_adsorbate_debye": 1.84, "shift_of_the_vacuum_level_on_adsorption_eV": -0.22, "vibrations": {"about": "Harmonic and unscaled. The slab is fixed but for atoms bonded to the adsorbate (unless 6.5 or more times as heavy as their partner), so some modes are partly the slab's. The zero-point change is with all of it fixed. The adsorbed list has only modes with over 12% of their kinetic energy on the adsorbate. Modes against the surface are rough, and those under 100 cm⁻¹ aren't listed.", "free_per_cm": [3914, 3808, 1639], "adsorbed_per_cm": [3720, 3660, 1645, 697, 691, 267, 200, 151, 141], "change_of_zero_point_energy_on_adsorption_eV": 0.11}, "structure": {"about": "In Å, from the slab's nearest atom, with z along the outward normal.", "cell_ang": [[11.325, 0.0, 0.0], [0.0, 10.247, 0.0], [0.0, 0.0, 30.0]], "adsorbate": ["O 0.00 -1.22 1.89", "H -0.77 -1.82 1.89", "H 0.76 -1.82 1.88"], "nearest_atoms_of_the_slab": ["Ti 0.00 0.00 0.00", "O 1.82 -3.45 0.68", "O -1.82 -3.45 0.68", "O -1.91 -0.49 0.05", "O 1.91 -0.49 0.05", "O 0.00 -1.90 -0.83", "Ti 1.88 -2.30 -0.79", "Ti -1.88 -2.30 -0.79", "O 0.00 1.64 0.77", "O -3.78 -1.93 -0.74"]}}, "orbital_levels_from_the_vacuum_eV": {"about": "A thin slab's edges differ from a thick crystal's, and may be those of either face. An empty level within 1.2 eV of the vacuum is left out.", "r²SCAN+rVV10": {"clean_slab_over_the_whole_zone": {"highest_filled": -7.73, "lowest_empty": -4.96}, "free_adsorbate": {"highest_filled": -7.59}, "clean_slab_on_the_mesh": {"highest_filled": -7.85, "lowest_empty": -4.96}, "with_the_adsorbate_on_the_mesh": {"highest_filled": -7.62, "lowest_empty": -4.74, "shares_of_those_on_the_adsorbate": [0.0, 0.0]}}, "HSE06": {"clean_slab_over_the_whole_zone": {"highest_filled": -8.46, "lowest_empty": -4.55}, "free_adsorbate": {"highest_filled": -8.68}, "clean_slab_on_the_mesh": {"highest_filled": -8.58, "lowest_empty": -4.55}, "with_the_adsorbate_on_the_mesh": {"highest_filled": -8.35, "lowest_empty": -4.33, "shares_of_those_on_the_adsorbate": [0.0, 0.0]}}}, "runs_below": "They are those on the slab with its adsorbate, and any that ran out of memory. The references' had like inputs, and are left out with their warnings. The first steps were stopped after six on purpose, which the DFT code can call a failure.", "run_times": ["relaxations with a learned potential, and not DFT, 2 runs (147 atoms): 11 to 42 s each on one shared H100.", "anneals by molecular dynamics, and relaxations with a learned potential, and not DFT (147 atoms): 43 s on one shared H100.", "search for poses with the learned potential PET-MAD-S 1.6.0 and D3 (147 atoms): 1,281 s on 16 vCPUs (AMD EPYC).", "r²SCAN+rVV10 first steps from several poses in the DFT code, 3 runs (147 atoms): 71 to 317 s each on 8 vCPUs (AMD EPYC).", "r²SCAN+rVV10 relaxation, 4 runs (147 atoms): 51 to 119 s each on 8 vCPUs (AMD EPYC).", "r²SCAN+rVV10 forces at displaced structures, for vibrations, in the DFT code (147 atoms): 692 s on 8 vCPUs (AMD EPYC).", "r²SCAN+rVV10 single point (147 atoms): 240 s on 8 vCPUs (AMD EPYC).", "rev-vdW-DF2 and RPBE single points (147 atoms): 41 s on 8 vCPUs (AMD EPYC).", "HSE06 single point (147 atoms): 15 s on one H200.", "ωB97M-V single point (147 atoms): 33 s on one H200."]}